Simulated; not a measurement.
{"formula": "CeAg3F7", "space_group": "Cm", "property": "band gap", "method": {"name": "HSE06, without phonons or spin–orbit coupling, but for the values that name the coupling", "program": "dft", "known_error": "In our three tests on gaps that end in an empty f level, HSE06 without spin–orbit coupling lay 0 to 1.1 eV above the measured optical gap."}, "notes": ["HSE06's band edges were sought on its k-mesh, at points where the ground state's bands lie at or near their edges, and where its own levels pointed to a narrower gap. So a place that symmetry doesn't fix is usually taken from those bands, and is only rough.", "The change that spin–orbit coupling makes to the gap is from HSE06 made self-consistent with it.", "Coordinates of k are in the reciprocal axes of the conventional cell."], "structure": {"cell": {"a": 8.184, "b": 7.814, "c": 6.959, "beta": 126.8}, "sites": [["Ag", "2a", 0, 0, 0], ["Ag", "4b", 0.0072, 0.235, 0.5058], ["Ce", "2a", 0.5201, 0, 0.978], ["F", "2a", 0.2075, 0, 0.8783], ["F", "2a", 0.6185, 0, 0.7363], ["F", "2a", 0.8673, 0, 0.2271], ["F", "4b", 0.0959, 0.2953, 0.2379], ["F", "4b", 0.3846, 0.2317, 0.7461]], "relaxed_in": "r²SCAN", "starting_structure": "a calculated one from the Alexandria database"}, "values": {"band_gap_eV": 2.42, "gap_type": "indirect, but nearly direct", "valence_top_at": "near k = (0, 0.5, 0)", "conduction_bottom_at": "zone-boundary point k = (1, 0, −0.5)", "least_direct_gap_eV": 2.43, "least_direct_gap_at": "near k = (0, 0.5, 0)", "band_gap_with_spin_orbit_eV": 2.21, "gap_type_with_spin_orbit": "direct", "valence_top_with_spin_orbit_at": "near k = (0, 0.4, 0)", "conduction_bottom_with_spin_orbit_at": "near k = (0, 0.4, 0)", "least_direct_gap_with_spin_orbit_eV": 2.21}, "ground_state": {"method": "r²SCAN", "program": "dft", "energy_above_hull_meV_per_atom": 35, "band_gap_eV": 0.91, "magnetic_order": "none"}, "run_times": {"this_property": ["HSE06 single point with band energies, 2 runs (11 atoms): 2.3 min (60 k-points, bands at 6 k-points) and 3.6 min (80 k-points, bands at 4 k-points) on 16 vCPUs (Intel Xeon).", "r²SCAN+SOC single point with band energies (11 atoms, 75 k-points, with a search for the band edges over many further k-points): 36 s on 16 vCPUs (Intel Xeon).", "HSE06+SOC single point with band energies (11 atoms, 60 k-points, bands at 4 k-points): 12 min on 16 vCPUs (Intel Xeon).", "Together these used 4.9 vCPU-hours."]}}